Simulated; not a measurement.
{"formula": "Y2CuAl3", "space_group": "P6_3/mmc", "property": "electric field gradients and quadrupole couplings", "method": {"name": "r²SCAN", "program": "dft", "known_error": "In our tests on 74 crystals, 83 quadrupole couplings of various elements lay typically 10% from the measured ones, and within 25% four times in five, though small ones can be far off."}, "notes": ["The gradients are for atoms at rest. Vzz is the tensor's principal value of largest size. A coupling is the size of eQVzz/h, for the isotope's tabulated quadrupole moment Q (Stone, IAEA, INDC(NDS)-0833, 2021)."], "caution": "Some of these results are doubtful; see the notes after them.", "structure": {"cell": {"a": 5.542, "c": 8.671}, "sites": [["Y", "4f", "1/3", "2/3", 0.0684], ["Cu", "2a", 0, 0, 0], ["Al", "6h", 0.8332, 0.6664, 0.25]], "relaxed_in": "r²SCAN", "starting_structure": "a calculated one from the Alexandria database"}, "values": {"sites": {"Y": {"Vzz_1e21_V_per_m2": 3.75, "asymmetry": 0.0}, "Cu": {"Vzz_1e21_V_per_m2": 1.47, "asymmetry": 0.0, "Vzz_axis": "along c", "isotope": "63Cu", "quadrupole_coupling_size_MHz": 7.81, "highest_NQR_line_MHz": 3.91}, "Al": {"Vzz_1e21_V_per_m2": 1.47, "asymmetry": 0.08, "isotope": "27Al", "quadrupole_coupling_size_MHz": 5.2, "highest_NQR_line_MHz": 1.56}}}, "ground_state": {"method": "r²SCAN", "program": "dft", "energy_above_hull_meV_per_atom": 33, "magnetic_order": "none"}, "notes_on_the_results": {"notes": ["By Löwdin's projections, Cu's d orbitals hold 9.69 electrons, and dxy + dx²−y² − (dxz + dyz)/2 − dz² is +0.02, with z along the axis of Vzz. These counts move charge from anions to cations, so they compare only between sites with like neighbours, and to about 0.03 electron. A positive imbalance makes Vzz more positive, but uneven p orbitals, which aren't counted, often outweigh it.", "At Y and Al, a coarser mesh of k-points may change the gradient by up to a quarter, or by 0.04 × 10²¹ V/m² where it is small."]}, "run_times": {"this_property": ["r²SCAN single point with electric field gradients (12 atoms, 1,152 k-points): 11 s on 16 vCPUs (Intel Xeon).", "r²SCAN single point with electric field gradients (12 atoms, 486 k-points): 25 s on 4 vCPUs (Intel Xeon).", "r²SCAN single point (12 atoms, 486 k-points): 36 s on 4 vCPUs (Intel Xeon).", "Together these used 7.0 vCPU-minutes."]}}